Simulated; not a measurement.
{"formula": "Cu4ZnFeGe2S8", "space_group": "Amm2", "property": "piezoelectric response", "method": {"name": "r²SCAN, from the Berry phases and stresses of strained cells, the Born charges and the vibrations at Γ, at 0 K, with those charges from Berry phases, and with the electronic permittivity in HSE06, in its magnetic order and averaged over that order's domains", "program": "dft", "known_error": "In our tests of r²SCAN on three crystals like wurtzite, d₃₃ was 2 to 20% from the measured one, and a soft crystal's coefficients, or those whose electrons' and atoms' parts largely cancel, can be much further off; none of those tests was on a magnet."}, "notes": ["Perturbation theory here doesn't take r²SCAN with spin, so the electronic permittivity, on which k² and g rest in part, is HSE06's. In our tests HSE06's electronic permittivity was 5% below the measured one in MnO, and 7 to 25% below PBEsol+U's in four oxides.", "The coefficients are the independent ones of one structural domain, in Voigt's notation, with x along a and y in the plane of a and b. e is for a held strain, and d for a free crystal. Both change sign in the inverted crystal.", "The remaining notes are on the crystal's structure and ground state.", "r²SCAN can choose the wrong magnetic order, or give one to a crystal that really has none."], "caution": "Some of these results are doubtful; see the notes after them.", "values": {"largest_longitudinal_e_C_per_m2": 0.04, "largest_longitudinal_d_pC_per_N": 0.4, "largest_shear_d_pC_per_N": 0.9, "size_of_hydrostatic_d_pC_per_N": 0.0, "largest_longitudinal_g_mV_m_per_N": 4.7, "largest_thickness_coupling_k2_percent": 0.0, "largest_shear_thickness_coupling_k2_percent": 0.0, "largest_clamped_film_e31f_C_per_m2": 0.05, "largest_harvesting_figure_GPa": 0.04, "e_C_per_m2": {"e15": 0.02, "e24": -0.02, "e31": 0.05, "e32": -0.04, "e33": 0.0}, "d_pC_per_N": {"d15": 0.5, "d24": -0.5, "d31": 0.5, "d32": -0.4, "d33": 0.0}, "elastic_constants_GPa": {"C11": 145, "C12": 40.0, "C13": 67.2, "C22": 145, "C23": 67.2, "C33": 112, "C44": 49.1, "C55": 48.9, "C66": 20.2}}, "structure": {"cell": {"a": 7.487, "b": 7.488, "c": 10.534}, "sites": [["Cu", "8f", 0.2512, 0.2492, 0], ["Zn", "2a", 0, 0, 0.2499], ["Fe", "2b", 0.5, 0, 0.7504], ["Ge", "2a", 0, 0, 0.7513], ["Ge", "2b", 0.5, 0, 0.2488], ["S", "4c", 0.2459, 0, 0.8761], ["S", "4c", 0.258, 0, 0.3769], ["S", "4d", 0, 0.2422, 0.6224], ["S", "4e", 0.5, 0.2457, 0.1248]], "relaxed_in": "r²SCAN", "starting_structure": "a calculated one from the Materials Project"}, "ground_state": {"method": "r²SCAN", "program": "dft", "energy_above_hull_meV_per_atom": 2, "magnetic_order": "antiferromagnetic"}, "notes_on_the_results": {"notes": ["The longitudinal e is largest in size along (x, y, z) = (0.81, 0.00, 0.58), at +0.04 C/m². Of that, −0.68 comes from the electrons with the atoms held, and +0.72 from the atoms' shifts.", "A plate's most nearly longitudinal thickness vibration has a coupling k² of under 0.1%, however the plate is cut. A shear thickness vibration's k² is under 0.1% in any cut.", "In a film that its substrate holds in the plane, the transverse coefficient e₃₁,f, which is the charge on its faces for a stretch in the plane, is up to 0.05 C/m² in size, with the film's normal along c. With that normal, e₃₁,f is +0.05 C/m² for a stretch along (x, y, z) = (1.00, 0.00, 0.00), against −0.05 for one across that. Of the +0.05, −0.50 comes from the electrons with the atoms held, and +0.55 from the atoms' shifts. The harvesting figure e₃₁,f²/ε is under 0.1 GPa.", "In size, the largest longitudinal d is 0.4 pC/N, along (x, y, z) = (0.00, 0.81, 0.59). The largest voltage coefficient g of a plate with electrodes on its faces, which is d over the free crystal's permittivity, both along its normal, is 4.7 mV m/N, along (x, y, z) = (0.00, 0.80, 0.60). The largest shear coefficient of any cut is 0.9 pC/N in size, with the field along c, and the shear in the plane normal to the field. The hydrostatic coefficient, which is the polarisation that an equal pressure on all sides gives, is 0.0 pC/N in size. For a field along the polar axis, in whichever sense gives the larger result, the least of the three principal strain coefficients is −0.4 pC/N. That is no further from zero than its error of 0.8 pC/N, so its sign isn't settled.", "No total e here reaches 0.1 C/m², and two programs' values can differ by 0.02 C/m², so e and the figures that follow from it are rough.", "For comparison, the crystal was relaxed again and calculated wholly in PBEsol, with a U of 3.5 eV on Fe. Its volume there is 1.4% smaller. Its gap on the k-mesh is then 0.65 eV. That gives a largest longitudinal e of 0.02 C/m² and d of 0.2 pC/N. That relaxation, and any run in PBEsol with phonons or Berry phases, count in this record's times, but not in its values.", "The remaining notes are on the crystal's structure and ground state.", "Without a U, the gap in r²SCAN of a compound with moments on an open d shell can be several times too narrow."]}, "run_times": {"this_property": ["r²SCAN finite-difference Γ-point phonons with their ground state (32 atoms, 45 k-points, spin-polarised): 87 min on 16 vCPUs (Intel Xeon).", "r²SCAN single point with Berry-phase polarisation, 66 runs (32 atoms, spin-polarised): from 89 s (96 k-points) to 7.7 min (175 k-points) on 16 vCPUs, summing to 4.0 h.", "HSE06 single point (32 atoms, 18 k-points, spin-polarised): 3.8 min on 16 vCPUs (Intel Xeon).", "HSE06 DFPT permittivity and Born charges with their ground state (32 atoms, 18 k-points, further k-points of its own for the field's response, spin-polarised): 2.7 h on 32 vCPUs (Intel Xeon).", "PBEsol+U single point, 4 runs (32 atoms, spin-polarised): from 26 s (24 k-points) to 2.4 min (96 k-points) on 16 vCPUs (Intel Xeon), summing to 4.6 min.", "PBEsol+U search for the lowest filling of the orbitals (32 atoms, 9 k-points, spin-polarised, light settings): 3.1 min on 4 vCPUs (Intel Xeon).", "PBEsol+U relaxation (32 atoms, 36 k-points, spin-polarised, 5 steps): 2.5 min on 16 vCPUs (Intel Xeon).", "PBEsol+U single point with band energies, 4 runs (32 atoms, 75 k-points, spin-polarised): from 85 s (bands at 10 k-points) to 5.7 min (bands at 95 k-points) on 16 vCPUs (Intel Xeon), summing to 10 min.", "PBEsol+U DFPT Γ-point phonons, permittivity and Born charges with their ground state (32 atoms, 75 k-points, 175-point k-mesh for the density and further k-points of its own for the field's response, spin-polarised): 50 min on 32 vCPUs (Intel Xeon).", "PBEsol+U single point with Berry-phase polarisation, 9 runs (32 atoms, 175 k-points, spin-polarised): 3.2 to 9.7 min each on 16 vCPUs, summing to 47 min.", "Together these used 218 vCPU-hours."]}}